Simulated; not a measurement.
{"formula": "Co3Al", "space_group": "P4/mmm", "property": "magnetocrystalline anisotropy and orbital moments", "method": {"name": "r²SCAN with spin–orbit coupling, in the projected form, by second variation, summed by tetrahedra, without the spins' canting", "program": "dft", "known_error": "On 20 ferromagnetic metals in our tests, given their measured structures and orders, it had the measured easy direction for 16 and the anisotropy constant within a factor of two for 10, but another order can reverse its sign. r²SCAN has no unique form for spins that can tilt. On 60 random magnets with small cells, in the DFT code but with smearing, older PAW data and coarser k-meshes, the spin–orbit part in its multicollinear form, which we trust less, differed from the projected form's by a median of 21%, and had the other sign for 6."}, "notes": ["The anisotropy is for 0 K, and includes the dipolar energy. We haven't tested the orbital moments against measurements.", "An element's sites are numbered as they come in the structure.", "The remaining notes are on the crystal's structure and ground state.", "r²SCAN puts the magnetic metals Cr, Fe and Co too low in energy beside many of their compounds, so one that has been made can seem unstable, most of all where that element is among its competing phases.", "r²SCAN can give a metal moments that are too large, or that the real one lacks, and can choose the wrong order."], "values": {"anisotropy_constant_MJ_per_m3": -0.77, "anisotropy_energy_meV_per_magnetic_atom": -0.073, "easy_plane_at_right_angles_to": "c", "direction_is_clear_of_the_k_point_error": true, "field_that_turns_it_out_of_the_plane_T": 1.6, "spin_magnetisation_T": 1.25, "orbital_moments_μB": {"spins along c": {"Co1": 0.07, "Co2": 0.048, "Al": -0.002}, "spins along a": {"Co1": 0.07, "Co2": 0.053, "Al": -0.001}}}, "structure": {"cell": {"a": 3.991, "c": 2.851}, "sites": [["Co", "1a", 0, 0, 0], ["Co", "2e", 0, 0.5, 0.5], ["Al", "1c", 0.5, 0.5, 0]], "relaxed_in": "r²SCAN", "starting_structure": "a calculated one from the Alexandria database"}, "ground_state": {"method": "r²SCAN", "program": "dft", "energy_above_hull_meV_per_atom": 16, "magnetic_order": "ferromagnetic"}, "notes_on_the_results": {"notes": ["Spin–orbit coupling is added to the collinear state by second variation. In r²SCAN the spin moments within atomic spheres are Co1 2.14, Co2 1.57, Al −0.06 μB.", "The spins lie in the plane at right angles to c. Along c they cost 0.073 meV per magnetic atom more, so K = −0.77 MJ/m³, to within about 0.01 from the k-points and how they are summed.", "In meV per magnetic atom, the energy along a less that along c is made of −0.078 from spin–orbit coupling in second variation with smearing, −0.002 from removing the smearing and +0.007 from the dipolar fields between the atoms (without a sample's shape). Half the change in each element's spin–orbit energy is Co −0.077, Al −0.001. That splits what two elements cause together equally between them, and would add up to the first part if second order were exact.", "Orbital moments are means over a site's atoms, projected on orthogonalised (Löwdin) atomic orbitals, in second variation, and positive where parallel to the atom's spin.", "As a magnet it has no easy axis, and so no magnetic hardness.", "The dipolar part is summed over the spin density of the run without spin–orbit coupling. It leaves out each atom's field on itself, taking an atom to be all the points that lie nearest to it.", "In its projected form, r²SCAN sees the spin density only along the direction that is being tested, so a tilt of the spins away from that direction has no exchange field. Symmetry lets the spins cant when they lie along some of these directions. The projected form leaves out the energy of that canting, which can exceed the whole anisotropy, and reverse its sign.", "The finest k-mesh has 8,192 points. The directions' energies are summed on it by tetrahedra, which have no smearing but converge more slowly with the k-mesh. The density, the spin and orbital moments and the elements' shares have a Gaussian smearing of 0.1 eV. The PAW data and the cutoff, of 561 eV, are the defaults of the DFT code."]}, "run_times": {"this_property": ["r²SCAN single point (4 atoms, 1,024 k-points, spin-polarised): 12 s on 4 vCPUs (Intel Xeon).", "NumPy and SciPy, dipolar sum over the spin density: 2 s on 4 vCPUs (Intel Xeon).", "r²SCAN single point with force-theorem magnetic anisotropy, continued from the converged state (4 atoms, 1,024 k-points, 8,192-point k-mesh for the non-self-consistent bands, spin-polarised): 92 s on 4 vCPUs (Intel Xeon).", "Together these used 7.1 vCPU-minutes."]}}